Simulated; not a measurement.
{"formula": "Au2InGa3", "space_group": "P-1", "property": "Mössbauer parameters", "of": {"nucleus": "197Au"}, "method": {"name": "r²SCAN", "program": "dft", "known_error": "Those of linear gold(I) were 11 to 38% too small, and those of square-planar gold(III) up to 1.9 mm/s off, most of all where the measured one is near zero."}, "notes": ["Spin–orbit coupling is left out, which can move the gradients at and beside Au and In. In our tests it moved some heavy elements' by next to nothing, and Bi's in Bi₂Se₃ by over half.", "The line was fitted to shifts from −1.47 to +2.45 mm/s, so one outside that range may be further off."], "caution": "Some of these results are doubtful; see the notes after them.", "structure": {"cell": {"a": 3.912, "b": 8.271, "c": 8.328, "alpha": 61.37, "beta": 80.84, "gamma": 89.52}, "sites": [["Au", "2i", 0.0015, 0.308, -0.0046], ["Au", "2i", 0.3288, 0.7823, 0.4465], ["In", "2i", 0.3988, 0.3745, 0.2204], ["Ga", "2i", 0.1451, 0.9685, 0.6571], ["Ga", "2i", 0.1662, 0.3983, 0.6352], ["Ga", "2i", 0.4522, 0.8333, 0.1022]], "relaxed_in": "r²SCAN", "starting_structure": "a calculated one from the Alexandria database"}, "values": {"sites": {"Au1": {"isomer_shift_mm_per_s": null, "quadrupole_splitting_mm_per_s": -1.02, "Vzz_1e21_V_per_m2": -9.16, "asymmetry": 0.53, "Vzz_axis": "towards a neighbouring Ga"}, "Au2": {"isomer_shift_mm_per_s": null, "quadrupole_splitting_mm_per_s": -1.37, "Vzz_1e21_V_per_m2": -12.0, "asymmetry": 0.7, "Vzz_axis": "at 61° to its shortest bond (to Ga)"}}}, "ground_state": {"method": "r²SCAN", "program": "dft", "energy_above_hull_meV_per_atom": 101, "magnetic_order": "none"}, "notes_on_the_results": {"notes": ["The parameters are for atoms at rest. Velocities are for the γ ray of 77.3 keV. The splitting has the sign of eQVzz, for the ground level's tabulated quadrupole moment Q of +547 mb (Stone, IAEA, INDC(NDS)-0833, 2021). A site's number counts its element's sites in the structure's order.", "At Au1 the isomer shift comes out as +3.93 mm/s.", "At Au1, a coarser mesh of k-points changes the quadrupole splitting by 0.06 mm/s.", "At Au2 the isomer shift comes out as +3.73 mm/s.", "By Löwdin's projections in the DFT code, Au1's d orbitals hold 9.57 electrons, and dxy + dx²−y² − (dxz + dyz)/2 − dz² is +0.04, with z along the axis of Vzz; Au2's d orbitals hold 9.53 electrons, and dxy + dx²−y² − (dxz + dyz)/2 − dz² is +0.03, with z along the axis of Vzz. These counts move charge from anions to cations, so they compare only between sites with like neighbours, and to about 0.03 electron. A positive imbalance makes Vzz more positive, but uneven p orbitals, which aren't counted, often outweigh it.", "The isomer shift is against a source in Pt, from the density at the nucleus by a straight line that is fitted to the measured shifts of 12 sites. It misses those by nearly a fifth of their range, so the shift isn't given as a value.", "The remaining notes are on the crystal's structure and ground state.", "Another structure of this formula, one from OQMD in space group P-4m2, lies 77 meV per atom below the crystal."]}, "run_times": {"this_property": ["r²SCAN single point with electric field gradients (12 atoms, 896 k-points): 55 s on 16 vCPUs (Intel Xeon).", "r²SCAN single point with electric field gradients on a coarser k-mesh as a check (12 atoms, 396 k-points): 1.8 min on 4 vCPUs (Intel Xeon).", "r²SCAN single point (12 atoms, 396 k-points): 66 s on 16 vCPUs (Intel Xeon).", "Together these used 39 vCPU-minutes."]}}